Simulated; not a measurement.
{"formula": "Cu2CdSnS4", "space_group": "I-42m", "property": "point defect", "of": {"defect": "In on Cd's site"}, "method": {"name": "HSE06 supercell at one k-point, with the atoms relaxed from where r²SCAN left them after a search in PBEsol, and corrected for its size, with r²SCAN's changes of energy in a larger supercell of 128 atoms", "program": "VASP 6.6.1, with our DFT code for the band gap and the permittivities, and pydefect 0.10.1 for the correction", "known_error": "Twenty donors' levels were 0.13 eV from measured ones on average, but the eight deeper than 0.1 eV were 0.3 off and the worst 1.2; those tests had no larger supercell and no relaxation in the hybrid."}, "notes": ["Charges from +1 to −1 were calculated, in a supercell of 48 atoms whose images lie 10.4 Å apart. There, at one mean-value k-point, away from Γ, VASP relaxed nine defect structures with PBEsol, and then, with r²SCAN, the best at each charge that the defect held. A relaxation stops, often at its first step in the second functional, once it is predicted to gain under 4 meV more in the first or 8 meV in the second, and that gain is counted. One that runs out of steps may have up to 50 meV left. The size correction (after Kumagai and Oba) uses a static permittivity of 11.6 to 11.7 by axis, from our DFT code's perturbation theory with r²SCAN. That functional gives this crystal a direct gap of only 0.29 eV, so the permittivity is a rough one, from a coarse k-mesh that avoids the points of high symmetry.", "Only the nearest neighbours are listed, so longer bonds may be left out.", "A shallow level's depth isn't the hybrid's own, since the model takes its mass and permittivity from the study in r²SCAN.", "The remaining notes are on the crystal's structure and ground state.", "r²SCAN puts Cu's and Ag's filled d levels too high, so such a compound's gap is typically 0.6 to 1.1 eV too narrow, and can close."], "structure": {"cell": {"a": 5.582, "c": 10.882}, "sites": [["Cu", "4d", 0, 0.5, 0.25], ["Cd", "2a", 0, 0, 0], ["Sn", "2b", 0, 0, 0.5], ["S", "8i", 0.2416, 0.2416, 0.3603]], "relaxed_in": "r²SCAN", "starting_structure": "a calculated one from the Materials Project"}, "values": {"host_band_gap_eV": 1.18, "stable_charges": [1, 0], "transition_levels": [{"charges": "+1/0", "above_valence_band_eV": 1.17, "below_conduction_band_eV": 0.01, "kind": "shallow donor"}]}, "ground_state": {"method": "r²SCAN", "program": "our DFT code", "energy_above_hull_meV_per_atom": 6, "magnetic_order": "none"}, "notes_on_the_results": {"notes": ["VASP then relaxed the perfect cell and three of the defect's structures in HSE06, on the same lattice. The perfect cell's atoms moved by up to 0.04 Å, which gained 0.15 eV, and the defect's structures were given the same moves beforehand. The valence-band top is the perfect cell's highest level, moved by r²SCAN's step from its k-point to the true top. The gap of 1.18 eV is HSE06's by our DFT code on r²SCAN's structure, plus the 0.11 eV by which relaxing widened it at the cell's k-point. These values leave out spin–orbit coupling, which narrows the ground state's gap by 0.03 eV.", "With r²SCAN, VASP also relaxed the states that are stable or nearly so in a larger supercell, of 128 atoms whose images lie 15.6 Å apart, and corrected them likewise. That changed their energies by 0.00 eV at +1. HSE06 wasn't run in that cell, and its energies at those charges are given the same changes.", "As the Fermi level rises through the gap, the defect's charge goes from +1 to 0. (+1/0) is shallow: no deeper state of its electron was found, and a hydrogen-like model with a calculated band mass of 0.12 free-electron masses binds it by roughly 0.012 eV. No negative state was found to be stable in the gap (though the crossing (+1/−1) lies only 0.48 eV inside the conduction band).", "Counting from the valence-band top, the study from r²SCAN's energies, in HSE06's gap of 1.07 eV on r²SCAN's structure, has (+1/0) shallow, about 0.012 eV from the conduction-band bottom by a hydrogen-like model.", "At a charge of +1, it has 4 S at 2.49 Å, where Cd had 4 S at 2.53 Å.", "The defect's own relaxation in HSE06 gained 0.01 eV at +1, 0.02 eV at 0 and 0.11 eV at −1.", "At a charge of −1 the extra electrons spread widely from each of the search's usual starting structures that settled in PBEsol, whose conduction band lies too low. So four distorted starting structures were relaxed again at a k-point where that band lies 0.29 eV higher. The lowest structure that kept those electrons localised was relaxed in r²SCAN at the usual k-point, and kept them there too."]}, "run_times": {"this_property": ["Our DFT code, HSE06 single point with band energies (8 atoms, 5×5×5 k-mesh, bands at 2 k-points): 56 s on 16 vCPUs (AMD EPYC).", "Our DFT code, r²SCAN single point with band energies (8 atoms, 147 k-points, bands at 4 k-points): 10 s on 4 vCPUs (AMD EPYC).", "Our DFT code, r²SCAN DFPT permittivity and Born charges with their ground state (8 atoms, 75 k-points): 9.0 min on 4 vCPUs (AMD EPYC).", "Our DFT code, r²SCAN DFPT Γ-point phonons with their ground state (8 atoms, 75 k-points): 8.0 min on 16 vCPUs (AMD EPYC).", "pydefect, finite-size charge corrections, 12 runs: 2 to 3 s each on 4 vCPUs, summing to 27 s.", "Its runs, timed or not, include those on the perfect crystal, and the semilocal search for the defect's structures."]}}